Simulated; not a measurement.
{"series": "Loss of a proton from Ti(IV) with 1 × citrate, at a net charge of q", "what_changes": "the net charge q, by protons", "about": "These values are gathered from the members' own records, and the series may have further members that aren't given here. A pair of members is compared in the methods that have both. The methods disagree on it if two put it in opposite orders, each by more than any stated margin, and it's otherwise too close to tell if one is within that margin. Signs are counted likewise. A percentage is null where the mean size is within the margin. Agreement between methods doesn't show that they're right.", "quantities": [{"quantity": "pKa, with 12 outer waters", "methods_and_checks": ["Single points in def2-TZVPD and SMD water, with any CCSD(T) in a local approximation (DLPNO) and near its basis limit, on B3LYP-D4's structures and vibrations of the lowest forms that a learned potential proposed, at 25 °C. Any CCSD(T) has ωB97M-V's outer waters. All methods share their arrangements, which scatter by about 6 kJ/mol a solute, so small differences between members may be chance. Against 183 pKa values of complexes and oxoacids that were measured, or follow from measured constants, ωB97M-V's values with 12 outer waters were 1.6 powers of ten off on average (26% of their mean size), with a mean error of −0.3. The other methods' average misses were: PBE0-D3(BJ) 2.2, r²SCAN-D4 2.6, CCSD(T) 2.1 (on 81). Between like-charged cases that differ only in the ion or the ligand, the 1548 changes were off by 55% of their measured mean size, and 90% of the 1221 of a power of ten or more had the right sign. Within one oxidation state, the 563 changes were off by 80% of their measured mean size, and 85% of the 362 of a power of ten or more had the right sign. The check of ωB97M-V, whose marks were 2 powers of ten, 50% and 85%, was missed. "], "members": [{"member": "q = +2", "note": "[Ti(C₆H₇O₇)(OH)(H₂O)₃]²⁺ ⇌ [Ti(C₆H₆O₇)(OH)(H₂O)₂]⁺ + H₂O + H⁺.", "ωB97M-V": -4.0, "PBE0-D3(BJ)": -5.4, "r²SCAN-D4": -6.1}, {"member": "q = 0", "note": "[Ti(C₆H₅O₇)(OH)(H₂O)₂] ⇌ [Ti(C₆H₅O₇)(OH)₂(H₂O)]⁻ + H⁺.", "ωB97M-V": 4.2, "PBE0-D3(BJ)": 3.2, "r²SCAN-D4": 3.3}], "agreement": {"margin": 0.5, "all methods": {"on_each_member's_sign": {"agree": 2, "disagree": 0}, "on_each_pair's_order": {"agree": 1, "disagree": 0}}, "PBE0-D3(BJ) against ωB97M-V": {"on_each_member's_sign": {"agree": 2, "disagree": 0}, "on_each_pair's_order": {"agree": 1, "disagree": 0}, "mean_difference": -1.2, "mean_absolute_difference_as_percent_of_the_mean_size": 29.3, "mean_absolute_difference_in_changes_between_members_as_percent_of_their_mean_size": 4.9}, "r²SCAN-D4 against ωB97M-V": {"on_each_member's_sign": {"agree": 2, "disagree": 0}, "on_each_pair's_order": {"agree": 1, "disagree": 0}, "mean_difference": -1.5, "mean_absolute_difference_as_percent_of_the_mean_size": 36.6, "mean_absolute_difference_in_changes_between_members_as_percent_of_their_mean_size": 14.6}}}, {"quantity": "pKa, with no outer waters", "methods_and_checks": ["Single points in def2-TZVPD and SMD water, with any CCSD(T) in a local approximation (DLPNO) and near its basis limit, on B3LYP-D4's structures and vibrations of the lowest forms that a learned potential proposed, at 25 °C. Each species' form was chosen by ωB97M-V, allowing for outer waters, and so needn't be its lowest without them, or in another method. Against 184 pKa values of complexes and oxoacids that were measured, or follow from measured constants, ωB97M-V's values with no outer waters were 3.7 powers of ten off on average (61% of their mean size), with a mean error of −1.6. The other methods' average misses were: PBE0-D3(BJ) 3.7, r²SCAN-D4 3.6, LC-ωPBE-D3(BJ) 3.8, CCSD(T) 4.3 (on 98). Between like-charged cases that differ only in the ion or the ligand, the 1583 changes were off by 91% of their measured mean size, and 87% of the 1256 of a power of ten or more had the right sign. Within one oxidation state, the 564 changes were off by 118% of their measured mean size, and 85% of the 363 of a power of ten or more had the right sign. The check of ωB97M-V, whose marks were 2 powers of ten, 50% and 85%, was missed. "], "members": [{"member": "q = +2", "note": "[Ti(C₆H₇O₇)(OH)(H₂O)₃]²⁺ ⇌ [Ti(C₆H₆O₇)(OH)(H₂O)₂]⁺ + H₂O + H⁺.", "ωB97M-V": -10.8, "PBE0-D3(BJ)": -8.2, "r²SCAN-D4": -9.7, "LC-ωPBE-D3(BJ)": -8.4}, {"member": "q = 0", "note": "[Ti(C₆H₅O₇)(OH)(H₂O)₂] ⇌ [Ti(C₆H₅O₇)(OH)₂(H₂O)]⁻ + H⁺.", "ωB97M-V": -0.3, "PBE0-D3(BJ)": 1.3, "r²SCAN-D4": 0.7, "LC-ωPBE-D3(BJ)": 1.9}], "agreement": {"margin": 0.5, "all methods": {"on_each_member's_sign": {"agree": 1, "disagree": 0, "too_close_to_tell": 1}, "on_each_pair's_order": {"agree": 1, "disagree": 0}}, "PBE0-D3(BJ) against ωB97M-V": {"on_each_member's_sign": {"agree": 1, "disagree": 0, "too_close_to_tell": 1}, "on_each_pair's_order": {"agree": 1, "disagree": 0}, "mean_difference": 2.1, "mean_absolute_difference_as_percent_of_the_mean_size": 37.8, "mean_absolute_difference_in_changes_between_members_as_percent_of_their_mean_size": 9.5}, "r²SCAN-D4 against ωB97M-V": {"on_each_member's_sign": {"agree": 1, "disagree": 0, "too_close_to_tell": 1}, "on_each_pair's_order": {"agree": 1, "disagree": 0}, "mean_difference": 1.05, "mean_absolute_difference_as_percent_of_the_mean_size": 18.9, "mean_absolute_difference_in_changes_between_members_as_percent_of_their_mean_size": 1.0}, "LC-ωPBE-D3(BJ) against ωB97M-V": {"on_each_member's_sign": {"agree": 1, "disagree": 0, "too_close_to_tell": 1}, "on_each_pair's_order": {"agree": 1, "disagree": 0}, "mean_difference": 2.3, "mean_absolute_difference_as_percent_of_the_mean_size": 41.4, "mean_absolute_difference_in_changes_between_members_as_percent_of_their_mean_size": 1.9}}}]}